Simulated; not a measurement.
{"formula": "Cs3Y2(NH2)9", "space_group": "R-3c", "property": "relaxed structure and formation energy", "method": {"name": "r²SCAN", "program": "dft", "known_error": "On compounds other than oxides and halides in our tests, it missed measured formation enthalpies by 0.06 eV per atom and volumes by 1.6% on average. Its competing phases and elements may have used any of our builds. Put on one zero, their energies agreed within 0.13 meV per atom in nine of ten, but about one magnetic run in fifty ended in another state."}, "notes": ["The hull is built from a list of measured and predicted phases of these elements, in the same method. Most of those were relaxed by a learned potential and then loosely by DFT, which in a few left the potential's cell as it was.", "In our tests the cohesive energies of 22 transition metals missed by 0.4 eV per atom on average, and a compound carries its elements' errors in proportion.", "The formation energy leaves out zero-point energy, which matters with so much hydrogen, and in our tests those of compounds rich in N–H bonds lay 0.06 to 0.19 eV per atom below their measured enthalpies.", "A label such as N1 counts that element's sites, in the structure's order.", "The formation energy is relative to bcc Cs, hcp Y (ferromagnetic in r²SCAN, unlike the real metal; the moments lower that metal by about 40 meV per Y atom), N₂ molecules and H₂ molecules.", "Our list of phases has no other structure of this formula, so none was compared.", "The gap in r²SCAN is typically 20 to 30% too narrow, by our tests."], "values": {"formation_energy_eV_per_atom": -0.602, "energy_above_hull_meV_per_atom": 0, "cohesive_energy_eV_per_atom": 3.58, "band_gap_eV": 3.35, "gap_is_direct": true, "least_direct_gap_eV": 3.35, "density_g_per_cm3": 3.07, "volume_Å3_per_atom": 12.19, "magnetic_order": "none", "dimensions_of_bonding": 3, "is_polar": false, "nearest_neighbours_Å": {"N–H": 1.01, "Y–N": 2.32, "Cs–N": 3.34}, "neighbours": {"Cs": "12 N at 3.34 to 3.85 Å [CsN₁₂ anticuboctahedron]", "Y": "6 N (3 at 2.32 and 3 at 2.47 Å) [YN₆ octahedron, angles 76 to 96°]", "N1": "2 H at 1.02 Å (103° apart), 2 Y at 2.47 Å (Y–N–Y 89°) and 4 Cs (2 at 3.72 and 2 at 3.82 Å)", "N2": "2 H at 1.01 and 1.02 Å (106° apart), 1 Y at 2.32 Å and 4 Cs at 3.34 to 3.85 Å", "H1 and H3": "1 N at 1.01 to 1.02 Å, facing 1 N at 2.85 to 2.91 Å (N–H···N 148°, beyond van der Waals contact)", "H2": "1 N at 1.02 Å, facing 1 N at 2.64 Å (N–H···N 166°)"}, "shortest_distances_of_other_pairs_Å": {"Y–Y": 3.48}, "lowest_mixture_of_other_formulas": [{"formula": "CsY(NH2)4", "space_group": "C2/c", "share_of_atoms": 0.875, "formation_energy_eV_per_atom": -0.621, "structure_is_by_analogy": true}, {"formula": "CsNH2", "space_group": "P2_1/m", "share_of_atoms": 0.125, "formation_energy_eV_per_atom": -0.405, "structure_is_by_analogy": true}], "energy_above_that_mixture_meV_per_atom": -8}, "structure": {"cell": {"a": 12.232, "c": 18.064}, "sites": [["Cs", "18e", 0.3586, 0, 0.25], ["Y", "12c", 0, 0, 0.1537], ["N", "18e", 0.8564, 0, 0.25], ["N", "36f", 0.0068, 0.163, 0.4152], ["H", "36f", -0.0051, 0.2388, 0.4088], ["H", "36f", 0.0495, 0.1748, 0.4653], ["H", "36f", 0.0732, 0.2319, 0.7604]], "relaxed_in": "r²SCAN", "before_relaxation": {"source": "a calculated one from the Materials Project", "space_group": "R-3c", "cell": {"a": 12.851, "c": 18.792}, "sites": [["Cs", "18e", 0.3813, 0, 0.25], ["Y", "12c", 0, 0, 0.1562], ["N", "18e", 0.8646, 0, 0.25], ["N", "36f", 0.0113, 0.1603, 0.4095], ["H", "36f", 0.0133, 0.2394, 0.3982], ["H", "36f", 0.0546, 0.1741, 0.4574], ["H", "36f", 0.0717, 0.2199, 0.7574]]}}, "notes_on_the_results": {"notes": ["DFT reaches this structure both by itself and after a learned potential has taken the relaxation's first steps. No distortion of lower symmetry was looked for, except any that an order of spins or orbitals brings, so the crystal may be unstable against one.", "Through its 6 N, Y shares a face with 1 Y. That count leaves out Cs.", "No moments survive from a start with parallel spins.", "The band gap is direct, at Γ."]}, "run_times": {"relaxation_and_ground_state": ["The learned potential PET-MAD, first guess at the structure, which DFT may not use (64 atoms): 15 s on 4 vCPUs (Intel Xeon).", "r²SCAN single point, 3 runs (64 atoms): from 12 s (50 k-points) to 16 s (3×3×3 k-mesh, spin-polarised) on 16 vCPUs (AMD EPYC), summing to 42 s.", "r²SCAN relaxation, 2 runs (64 atoms): 21 s (3×3×3 k-mesh, 7 steps) and 23 s (2×2×2 k-mesh, 8 steps) on 16 vCPUs (AMD EPYC).", "r²SCAN single point with band energies, 2 runs (64 atoms, 3×3×3 k-mesh): 9 s (bands at 3 k-points) and 15 s (bands at 24 k-points) on 16 vCPUs (AMD EPYC).", "Together these used 30 vCPU-minutes."]}}